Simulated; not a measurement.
{"formula": "PdAu2Zn6", "space_group": "C2/m", "property": "plasma frequency and Fermi velocity", "method": {"name": "r²SCAN", "program": "The DFT code and BoltzTraP2 26.3.1", "known_error": "In our tests on 28 metals, its plasma frequencies missed the measured ones by 13% in the median and were mostly too high, most of all in the magnets Fe and FeSn, at 1.7 and 2.6 times the measured."}, "notes": ["BoltzTraP2 interpolated the bands from 1320 irreducible k-points. The sums over the Fermi surface are at 300 K, without spin–orbit coupling. The plasma frequency is Drude's, unscreened. All electrons are taken to have one mean free path λ, which isn't calculated. Correlations that make electrons heavier are left out."], "values": {"plasma_frequency_eV": 6.84, "rms_fermi_velocity_1e5_m_per_s": 11.6, "resistivity_times_mean_free_path_1e-16_ohm_m2": 12.6, "lowest_plasma_frequency_eV": 5.76, "highest_plasma_frequency_eV": 7.53, "resistivity_times_mean_free_path_along_best_axis_1e-16_ohm_m2": 10.5, "resistivity_times_mean_free_path_along_worst_axis_1e-16_ohm_m2": 17.1}, "structure": {"cell": {"a": 8.978, "b": 3.74, "c": 8.435, "beta": 110.86}, "sites": [["Pd", "2a", 0, 0, 0], ["Au", "4i", 0.3282, 0, 0.4232], ["Zn", "4i", -0.0024, 0, 0.6695], ["Zn", "4i", 0.3329, 0, 0.1037], ["Zn", "4i", 0.3404, 0, 0.7876]], "relaxed_in": "r²SCAN", "starting_structure": "a calculated one from the Alexandria database"}, "ground_state": {"method": "r²SCAN", "program": "dft", "energy_above_hull_meV_per_atom": 8, "magnetic_order": "none"}, "notes_on_the_results": {"notes": ["The plasma frequency is 7.53 eV at 15° from the normal to the ab plane, 7.11 along b and 5.76 at 15° from a, with a root mean square of 6.84. On their own k-mesh, these sums have 0.20 states per eV and atom at the Fermi level.", "The resistivity times λ is 10.5 × 10⁻¹⁶ Ω m² at 16° from the normal to the ab plane, 11.7 along b and 17.1 at 16° from a, with a harmonic mean of 12.6."]}, "run_times": {"this_property": ["r²SCAN single point with band energies, 5 runs (9 atoms, 384 k-points): from 11 s (bands at 184 k-points) to 24 s (bands at 1,320 k-points) on 16 vCPUs (AMD EPYC), summing to 79 s.", "BoltzTraP2, band interpolation and Boltzmann transport, 3 runs (9 atoms): from 13 s (5 bands, 184 irreducible k-points) to 17 s (6 bands, 1,320 irreducible k-points) on 4 vCPUs (Intel Xeon), summing to 44 s.", "Together these used 24 vCPU-minutes."]}}